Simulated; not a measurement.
{"formula": "CsRb2SrBr5", "space_group": "Immm", "property": "band gap", "method": {"name": "HSE06, without phonons or spin–orbit coupling, but for the values that name the coupling", "program": "dft"}, "notes": ["Coordinates of k are in the reciprocal axes of the conventional cell."], "values": {"band_gap_eV": 5.0, "gap_type": "direct", "valence_top_at": "Γ", "conduction_bottom_at": "Γ", "least_direct_gap_eV": 5.0, "band_gap_with_spin_orbit_eV": 4.94}, "structure": {"cell": {"a": 5.723, "b": 8.068, "c": 16.555}, "sites": [["Cs", "2a", 0, 0, 0], ["Rb", "4j", 0.5, 0, 0.295], ["Sr", "2c", 0.5, 0.5, 0], ["Br", "2d", 0.5, 0, 0.5], ["Br", "8l", 0, 0.2531, 0.3673]], "relaxed_in": "r²SCAN+rVV10", "starting_structure": "a calculated one from the Alexandria database"}, "ground_state": {"method": "r²SCAN+rVV10", "program": "dft", "energy_above_hull_meV_per_atom": 60, "band_gap_eV": 4.36, "magnetic_order": "none"}, "notes_on_the_results": {"notes": ["The valence bands are as high at the zone-boundary point k = (0, 0, 1), to within 0.01 eV.", "The gap with spin–orbit coupling is HSE06's, less the 0.06 eV that the coupling takes from the gap in r²SCAN on this structure."], "on_the_method": {"known_error": "In our tests on ten ionic halides to which it gave 4 to 6 eV, HSE06 was 1.1 to 2.6 eV narrower than the measured band gap."}}, "run_times": {"this_property": ["HSE06 single point with band energies (9 atoms, 16 k-points, bands at 3 k-points): 14 s on 16 vCPUs (Intel Xeon).", "r²SCAN single point, 2 runs (9 atoms): 8 s (120 k-points) and 10 s (24 k-points) on 4 vCPUs.", "r²SCAN single point with band energies, 2 runs (9 atoms, 24 k-points): 6 s (bands at 17 k-points) and 29 s (bands at 58 k-points) on 4 vCPUs.", "r²SCAN+SOC single point with band energies (9 atoms, 24 k-points, with a search for the band edges over many further k-points): 19 s on 16 vCPUs (Intel Xeon).", "Together these used 12 vCPU-minutes.", "Of these, the runs added for a study of the band edges with spin–orbit coupling (methods run: r²SCAN, r²SCAN+SOC) used 8.6 vCPU-minutes.", "A calculation may also rest on runs that weren't added for it."]}}